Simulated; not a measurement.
{"formula": "Fr3MnBr5", "space_group": "I4/mcm", "property": "Bader charges", "method": {"name": "r²SCAN+U+rVV10 (U = 1.7 eV on Mn), with Bader's analysis of the density", "program": "our DFT code", "known_error": "In our tests on over 100 crystals, our DFT code's and VASP's mean charges of an element differed by 0.01 e in the median, and by about 0.3 e at most, in perchlorates, where our DFT code's match a calculation with all the electrons."}, "notes": ["Sites are numbered by element in the order of the structure's list, and are given only where an element's atoms differ by 0.05 e or more.", "A Bader charge is not an oxidation state: in a salt it's usually smaller, and in an alloy it also counts how the atoms share the space.", "Our own script averages the atoms' charges, and gives any maximum of the density on a bond between two like atoms of a non-metal or metalloid to those atoms.", "The values leave out spin–orbit coupling.", "The remaining notes are on the crystal's structure and ground state.", "Nearly all the compounds of Fr from which the hull is built are copies of like elements' compounds, so a missing competing phase is likelier than usual.", "In our tests on five chlorides and bromides, the gap in r²SCAN with a U was up to 1.5 eV too narrow.", "With spin–orbit coupling a gap in r²SCAN+U+rVV10 is usually too narrow, so it needn't be nearer the real one than the gap without.", "r²SCAN+U+rVV10 can choose the wrong magnetic order, or give one to a crystal that really has none."], "caution": "The crystal's structure or ground state is in some doubt; see the notes after the results.", "values": {"mean_charges_e": {"Fr": 0.85, "Mn": 1.28, "Br": -0.77}, "charges_of_unlike_sites_e": {"Br1": -0.84, "Br2": -0.75}, "mean_basin_volumes_Å3": {"Fr": 43.6, "Mn": 14.8, "Br": 43.4}}, "structure": {"cell": {"a": 9.636, "c": 15.607}, "sites": [["Fr", "4a", 0, 0, 0.25], ["Fr", "8h", 0.1563, 0.6563, 0], ["Mn", "4b", 0, 0.5, 0.25], ["Br", "4c", 0, 0, 0], ["Br", "16l", 0.1483, 0.6483, 0.3442]], "relaxed_in": "r²SCAN+U+rVV10 (U = 1.7 eV on Mn)", "starting_structure": "a guess, made by putting other elements into another crystal's structure, with its cell estimated from like compounds, by learned potentials and a fit to DFT's volumes"}, "ground_state": {"method": "r²SCAN+U+rVV10", "program": "our DFT code", "energy_above_hull_meV_per_atom": 16, "magnetic_order": "ferromagnetic", "kind_of_order_is_decided_in_this_method": false}, "notes_on_the_results": {"notes": ["The remaining notes are on the crystal's structure and ground state.", "The magnetic order is undecided, since the lowest states are too close to rank with confidence.", "The gap depends on the order: in r²SCAN+U+rVV10 and on the same k-points, another state, with opposed spins and no net moment, has a gap that is 0.16 eV wider."]}, "run_times": {"this_property": ["Our DFT code, r²SCAN+U+rVV10 single point with Bader charges (18 atoms, 75 k-points, spin-polarised): 69 s on 16 vCPUs (Intel Xeon)."]}}